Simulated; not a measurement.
{"formula": "Ru4Al3B2", "space_group": "P4/mmm", "property": "Seebeck coefficient against doping and temperature", "of": {"carriers": "electrons"}, "method": {"name": "Boltzmann equation at a constant relaxation time, on r²SCAN's bands with spin–orbit coupling", "program": "The DFT code and BoltzTraP2 26.3.1", "known_error": "In our tests on six undoped semimetals at 300 K, it had the wrong sign in four, and missed the measured coefficients by 9 to 177 μV/K. In later tests with the DFT code on ScAs and WSi₂, whose bands overlap by over 1 eV, it had the right signs, and missed their small coefficients by up to 7 μV/K. Our only test on a doped crystal whose bands overlap by over 0.1 eV in r²SCAN was Cu₃SbSe₄, which is really a semiconductor, and there it missed measured coefficients by up to 340 μV/K. Our checks add no k-points between the lines that a note describes, so a value can occasionally be off by several times what they show, above all where many bands cross near an edge, as in a supercell."}, "notes": ["Each mass is that of one parabolic band with as many electrons and the same conductivity or Seebeck coefficient. Those are of the electrons alone, and count the undoped crystal's own among them.", "The values without an axis are for grains of all orientations side by side.", "While one sign of carrier conducts, the coefficient depends on how the relaxation time changes with energy, and not on its length. The second set of values has scattering in proportion to the density of states, which in doped crystals missed measurements by more, nearly always falling short, and sometimes had the wrong sign. Among undoped semimetals it had the measured sign in CoSi, NbP, NbAs, TaAs and ScAs, but on r²SCAN's bands not in Fe₂VAl.", "Doping only moves the Fermi level in the static crystal's bands, which is crude at 10²¹ per cm³. Phonon drag and polarons are left out, and whether the crystal can be so doped or so heated isn't calculated."], "caution": "Some of these results are doubtful; see the notes after them.", "values": {"net_doping_per_cm3": [1e+18, 1e+19, 1e+20, 1e+21], "seebeck_coefficient_microvolt_per_K": {"300 K": [1, 1, 1, 3], "600 K": [4, 4, 4, 6], "900 K": [8, 8, 8, 8]}, "seebeck_coefficient_with_scattering_by_density_of_states_microvolt_per_K": {"300 K": [-1, -1, -1, -5], "600 K": [-8, -8, -9, -16], "900 K": [-18, -18, -18, -22]}, "seebeck_coefficient_by_axis_microvolt_per_K": {"a": {"300 K": [-1, -1, -1, 4], "600 K": [6, 6, 6, 10], "900 K": [12, 12, 13, 15]}, "c": {"300 K": [3, 3, 3, 2], "600 K": [3, 3, 3, 2], "900 K": [4, 4, 4, 2]}}, "conductivity_over_relaxation_time_1e18_per_ohm_m_s": {"300 K": [210, 210, 210, 210], "600 K": [210, 210, 210, 210], "900 K": [210, 210, 210, 210]}, "conductivity_over_relaxation_time_by_axis_1e18_per_ohm_m_s": {"a": {"300 K": [150, 150, 150, 150], "600 K": [150, 150, 150, 150], "900 K": [150, 150, 150, 140]}, "c": {"300 K": [330, 330, 330, 330], "600 K": [330, 330, 330, 330], "900 K": [340, 340, 340, 330]}}, "undoped_seebeck_coefficient_microvolt_per_K": {"300 K": 1, "600 K": 4, "900 K": 8}, "undoped_seebeck_coefficient_with_scattering_by_density_of_states_microvolt_per_K": {"300 K": -1, "600 K": -8, "900 K": -18}, "undoped_seebeck_coefficient_by_axis_microvolt_per_K": {"a": {"300 K": -1, "600 K": 6, "900 K": 12}, "c": {"300 K": 3, "600 K": 3, "900 K": 4}}, "undoped_conductivity_over_relaxation_time_1e18_per_ohm_m_s": {"300 K": 210, "600 K": 210, "900 K": 210}, "undoped_conductivity_over_relaxation_time_by_axis_1e18_per_ohm_m_s": {"a": {"300 K": 150, "600 K": 150, "900 K": 150}, "c": {"300 K": 330, "600 K": 330, "900 K": 340}}, "undoped_carriers_of_each_sign_per_cm3": {"300 K": 4.2e+21, "600 K": 4.1e+21, "900 K": 4.2e+21}, "fermi_level_above_the_conduction_band_bottom_eV": {"300 K": [0.74, 0.74, 0.75, 0.79], "600 K": [0.74, 0.75, 0.75, 0.79], "900 K": [0.75, 0.75, 0.76, 0.8]}, "conductivity_mass_in_electron_masses": {"300 K": [1.4, 1.4, 1.4, 1.5], "600 K": [1.5, 1.5, 1.5, 1.5], "900 K": [1.5, 1.5, 1.5, 1.5]}, "seebeck_mass_in_electron_masses": {"300 K": [0.88, 0.87, 0.85, 0.64], "600 K": [0.85, 0.85, 0.84, 0.73], "900 K": [0.79, 0.79, 0.78, 0.74]}, "overlap_of_these_bands_eV": 1.9}, "structure": {"cell": {"a": 8.484, "c": 2.926}, "sites": [["Ru", "4j", 0.3239, 0.3239, 0], ["Ru", "4l", 0.2551, 0, 0], ["Al", "1b", 0, 0, 0.5], ["Al", "1d", 0.5, 0.5, 0.5], ["Al", "4o", 0.1536, 0.5, 0.5], ["B", "4k", 0.1942, 0.1942, 0.5]], "relaxed_in": "r²SCAN", "starting_structure": "a calculated one from the Materials Project"}, "ground_state": {"method": "r²SCAN", "program": "dft", "energy_above_hull_meV_per_atom": 0, "magnetic_order": "none"}, "notes_on_the_results": {"notes": ["The undoped crystal's own electrons and holes change the coefficient by 10 μV/K or more up to 10²¹ per cm³ at 300 K, up to 10²¹ at 600 K and up to 10²¹ at 900 K, and the second set's often at heavier doping and lower temperature too. Those values, of which some even have their sign reversed, hang on the overlap, and on giving electrons and holes the same relaxation time. r²SCAN can close a real gap. HSE06 gives these bands no gap.", "The bands have an overlap of 1.90 eV, against an overlap of 1.82 eV without spin–orbit coupling. A narrow gap or an overlap can change much with the method, and these results with it.", "Within 0.3 eV of their bottom, the conduction bands have minima at a point near k = (0, 0, 0.14) (2 valleys). Here k is in the reciprocal axes of the conventional cell. Valleys with a barrier of under 15 meV between them count as one. Where two bands cross, the interpolation can make the crossing look like a valley.", "The sums count the calculated bands' states within 1.2 eV of the band edges, with BoltzTraP2's limit on the Fermi function's argument (fd._FD_XMAX) set to 60. For the second set, our script finds the mean squared velocity at each energy in bins of 0.005 meV, on up to eight randomly shifted k-meshes.", "BoltzTraP2 interpolated the bands from 2,419 k-points that symmetry leaves distinct, and misses further points in and around the overlap by about 3 meV. The crystal's lattice planes lie up to 8.5 Å apart, so each k-point near a band edge was put on a line of 16 across the zone, at right angles to those planes. As a check, the sums were repeated with lines of half as many, and on a coarser mesh of the interpolated bands, each time with other random shifts. That changes the given tables of Seebeck coefficients and conductivities by 1% or less, with a coefficient's size taken as at least 86 μV/K and at most 500.", "If the real crystal has a gap, even HSE06 may leave it too narrow or closed, since the structure was relaxed without one, which can move the bonds that set it.", "The undoped values hang on the overlap, and the coefficient above all on the assumption that electrons and holes have the same relaxation time. At 300, 600 and 900 K the two sets disagree even in its sign, so the bands alone don't settle it.", "No doping that was calculated gives the coefficient the carriers' own sign, so they have no power factor."]}, "run_times": {"this_property": ["r²SCAN+SOC single point with band energies, 6 runs (18 atoms, 252 k-points): from 25 s (bands at 36 k-points) to 64 s (bands at 174 k-points) on 16 vCPUs (AMD EPYC), summing to 4.8 min.", "r²SCAN+SOC single point with band energies, 8 runs (18 atoms, 252 k-points): from 89 s (bands at 216 k-points) to 4.1 min (bands at 217 k-points) on 16 vCPUs (Intel Xeon), summing to 19 min.", "BoltzTraP2, band interpolation and Boltzmann transport, 3 runs (18 atoms, 25 bands): from 1.7 min to 3.8 min (both of those: 2,419 irreducible k-points) on 4 vCPUs, summing to 7.3 min.", "BoltzTraP2, band interpolation and search for valleys (18 atoms, 25 bands, 693 irreducible k-points): 16 s on 4 vCPUs (AMD EPYC).", "Together these used 7.0 vCPU-hours."]}}